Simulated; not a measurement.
{"material": "amorphous As₅S₇₆Se₁₉", "family": "infrared chalcogenide glasses", "design": {"base": "S", "second": "As", "second_percent": 5, "third": "Se", "third_percent": 19, "fourth": null, "fourth_percent": 0}, "nominal_atomic_percent": {"As": 5.0, "S": 76.0, "Se": 19.0}, "method": "One cell of this glass, which learned potentials quenched from the melt and DFT then relaxed. One cell's values scatter about the glass's. The melts were cooled under a load, which was chosen to bring six trial glasses near their measured densities. So fast a quench leaves more disorder than a real glass has, and the composition may really crystallise or unmix. VASP then calculated the cells in r²SCAN+rVV10 at one k-point, without spin. A cell counts as relaxed if no force is over 0.15 eV/Å. A learned potential proposes how the ions follow a strain or a field, and directions in which it slides are pinned. That can leave one cell's modulus a fifth too high. The moduli are Voigt's averages, an upper bound. Neighbours are counted within 0.4 Å of the sum of their covalent radii but not across four-membered rings, and their means are over the atoms. The mean bond length averages each kind of bond's median. The formation energy is from the elements' crystals and molecules, whose runs had their own cutoff and k-meshes, with no correction. The electrons' responses are plain r²SCAN's. The spectrum is of independent electrons on a finer mesh, with the empty bands raised by HSE06's shift. Tauc's line is fitted where α is 100,000 to 400,000 per cm. The index is at 1550 nm, from that spectrum alone. The index leaves out the defects' absorption, below the Tauc gap or under 0.25 eV in r²SCAN. A nearly gapless cell's index can be a fifth from the others'.", "check_against_measurements": {"summary": "Against measurements on chalcogenide films and glasses, this method's mean error, and its root-mean-square error in a change, were: density 3% low and 4% (32 cases, and 1 with no value); Young's modulus 14% low and 20% (32 cases); index 7% high and 11% (18 cases); dielectric constant κ 4% high and 24% (8 cases, and 2 with no value); Tauc gap 22% low and 29% (27 cases). Over amorphous materials of all sorts, they were 1% high and 2% for 50 bond lengths, and 1% high and 13% for 53 coordination numbers. Between like materials the Tauc gap did no better than predicting no change. There were too few cases to judge dielectric constant κ. No formation energy or thermal conductivity was compared.", "properties": {"density": {"bar": "met", "least_change_taken_as_resolved": "10%"}, "Young's modulus": {"bar": "missed, with an error in a change of 20%, against a bar of 13% and 44% for predicting no change", "least_change_taken_as_resolved": "22%"}, "refractive index": {"bar": "missed, with an error in a change of 11%, against a bar of 3.5% and 22% for predicting no change", "least_change_taken_as_resolved": "13%"}, "mean bond length": {"bar": "missed, with an error in a change of 2.7% among films, against a bar of 2% and 22% for predicting no change", "least_change_taken_as_resolved": "4%"}, "mean coordination number": {"bar": "missed, with an error in a change of 13% (15% among films), against a bar of 10% and 69% for predicting no change", "least_change_taken_as_resolved": "17%"}}, "failed": {"Tauc gap, between like materials": "an error in a change of 29%, against a bar of 9% and 24% for predicting no change"}}, "atoms_in_the_cell": {"As": 4, "S": 75, "Se": 19}, "density_g_per_cm3": 2.542, "youngs_modulus_gpa": 7.497, "mean_coordination": 2.041, "mean_bond_length_angstrom": 2.14, "formation_energy_ev_per_atom": 0.069, "static_dielectric_constant": 5.144, "refractive_index": 2.14, "bulk_modulus_gpa": 8.469, "shear_modulus_gpa": 2.772, "electronic_dielectric_constant": 4.685, "hse06_gap_between_levels_at_gamma_ev": 2.613, "failures": [], "structure_from_the_learned_potential": {"cubic_cell_side_angstrom": 14.013, "positions_angstrom": {"As": [[7.247, 9.042, 10.822], [4.236, 3.22, 12.664], [1.841, 13.013, 10.462], [5.958, 13.746, 5.017]], "S": [[6.802, 2.604, 3.171], [0.521, 0.903, 7.843], [7.912, 8.796, 1.217], [12.929, 0.285, 5.194], [9.43, 3.943, 1.764], [0.61, 0.818, 9.883], [0.496, 12.926, 1.423], [2.736, 12.376, 8.481], [13.91, 10.526, 6.917], [13.02, 6.951, 13.752], [7.589, 3.493, 12.688], [9.705, 13.611, 10.801], [3.616, 1.452, 6.497], [13.253, 1.96, 13.957], [10.675, 12.268, 13.833], [11.769, 9.464, 3.952], [8.713, 5.116, 8.989], [6.633, 10.222, 0.457], [2.187, 6.575, 10.35], [3.483, 5.067, 9.84], [13.23, 3.911, 11.289], [8.505, 2.462, 11.225], [7.52, 7.41, 6.961], [2.802, 5.312, 5.019], [2.316, 6.257, 6.76], [7.726, 5.383, 7.198], [11.468, 10.851, 2.562], [6.374, 2.293, 8.156], [13.98, 11.707, 10.356], [2.898, 3.369, 10.797], [5.484, 7.047, 3.61], [7.733, 11.121, 3.962], [8.416, 2.132, 2.028], [10.471, 7.189, 5.634], [11.945, 0.235, 3.372], [11.147, 3.834, 4.652], [2.32, 9.634, 2.709], [12.437, 3.666, 13.125], [5.976, 4.456, 11.833], [6.371, 10.192, 5.135], [1.537, 13.861, 2.96], [11.25, 3.614, 2.62], [5.225, 2.932, 1.862], [10.575, 11.296, 7.052], [3.279, 9.904, 0.867], [5.831, 7.589, 9.771], [6.59, 12.644, 3.16], [3.52, 11.89, 0.565], [8.782, 12.612, 0.446], [2.029, 6.149, 1.651], [4.697, 1.059, 12.074], [11.334, 0.564, 6.472], [11.292, 13.096, 7.856], [7.668, 11.406, 13.173], [13.216, 10.348, 13.044], [0.462, 10.029, 11.37], [3.47, 10.663, 9.35], [0.856, 3.345, 2.795], [1.652, 12.473, 4.451], [10.652, 5.742, 8.767], [4.707, 1.088, 8.195], [11.043, 6.975, 0.322], [10.393, 8.749, 11.533], [7.905, 0.435, 11.264], [0.502, 9.087, 5.606], [0.327, 5.28, 2.343], [11.801, 4.128, 8.194], [6.916, 10.947, 9.701], [5.713, 7.973, 7.779], [9.286, 8.654, 9.85], [10.008, 8.219, 3.965], [5.73, 0.472, 13.785], [4.588, 1.02, 1.364], [1.834, 12.863, 13.881], [8.035, 0.53, 5.576]], "Se": [[1.223, 2.498, 0.778], [11.106, 13.968, 12.461], [7.966, 0.786, 7.748], [5.035, 11.363, 10.763], [5.167, 6.649, 1.457], [3.311, 11.048, 4.068], [11.823, 2.777, 9.905], [13.862, 8.866, 0.467], [10.021, 6.678, 12.437], [7.282, 6.866, 0.379], [5.759, 11.851, 6.514], [1.797, 2.56, 7.139], [2.495, 8.416, 6.378], [2.149, 5.505, 13.518], [2.877, 7.438, 12.24], [10.471, 12.667, 3.518], [12.116, 5.771, 5.153], [5.038, 5.257, 4.804], [12.026, 9.886, 7.917]]}}, "structure_relaxed_by_dft": {"cubic_cell_side_angstrom": 14.005, "positions_angstrom": {"As": [[7.357, 9.167, 10.949], [4.292, 3.651, 11.789], [1.632, 13.087, 10.529], [5.995, 13.542, 4.632]], "S": [[6.617, 2.328, 2.515], [0.407, 1.035, 7.958], [8.332, 9.104, 1.071], [12.328, 13.129, 6.037], [9.335, 4.142, 1.79], [1.474, 1.184, 9.721], [0.374, 13.132, 1.701], [2.476, 11.931, 8.767], [0.11, 9.67, 6.989], [13.657, 7.638, 13.313], [7.786, 3.105, 11.718], [10.12, 13.584, 10.954], [3.412, 0.556, 6.425], [13.407, 2.297, 0.509], [10.281, 13.413, 0.434], [12.206, 9.105, 3.36], [8.93, 5.207, 9.24], [6.871, 10.362, 0.312], [1.992, 6.99, 10.977], [3.156, 6.012, 9.631], [13.712, 3.768, 11.593], [8.237, 2.022, 9.972], [7.648, 7.544, 7.301], [3.594, 4.737, 4.748], [2.79, 5.454, 6.487], [8.073, 5.533, 7.4], [11.515, 10.67, 2.283], [6.155, 2.454, 6.811], [13.379, 12.864, 10.321], [3.048, 3.985, 9.889], [5.977, 7.12, 3.866], [7.318, 10.466, 4.197], [8.196, 2.53, 1.21], [10.249, 7.052, 5.089], [11.549, 13.66, 4.188], [10.559, 3.566, 4.84], [2.392, 9.649, 3.215], [12.857, 3.96, 13.419], [6.4, 4.465, 11.171], [5.97, 10.172, 5.654], [1.302, 13.86, 3.35], [10.918, 3.348, 2.834], [4.986, 3.081, 1.507], [10.698, 10.248, 6.708], [3.576, 10.054, 1.559], [5.926, 7.618, 10.115], [6.332, 11.936, 3.111], [3.526, 12.074, 1.26], [8.255, 13.335, 0.424], [2.048, 6.536, 2.015], [4.428, 1.427, 11.404], [11.048, 13.546, 7.495], [9.862, 11.701, 7.741], [7.758, 11.772, 13.153], [12.753, 10.998, 12.996], [12.919, 10.985, 10.927], [3.361, 10.482, 9.912], [0.386, 4.111, 3.393], [1.153, 12.355, 4.748], [10.923, 5.645, 9.169], [4.752, 1.301, 7.781], [11.843, 7.362, 0.236], [10.4, 9.027, 11.71], [8.146, 0.079, 10.549], [0.627, 8.235, 5.608], [0.174, 5.995, 2.522], [11.945, 3.952, 8.613], [6.858, 10.955, 9.68], [5.782, 7.846, 8.091], [9.386, 8.679, 9.995], [10.679, 7.662, 3.217], [5.246, 0.772, 13.193], [4.074, 1.373, 0.739], [1.897, 12.73, 0.251], [8.137, 0.323, 4.779]], "Se": [[1.158, 2.887, 1.738], [10.715, 0.757, 12.715], [8.021, 1.252, 6.781], [5.081, 11.45, 10.906], [5.59, 6.95, 1.709], [2.987, 11.111, 4.764], [12.162, 2.664, 10.374], [0.327, 9.718, 13.782], [10.463, 6.938, 12.623], [7.668, 7.083, 0.532], [5.992, 12.152, 6.667], [1.732, 1.985, 6.469], [2.684, 7.654, 6.283], [2.609, 5.447, 0.123], [3.293, 7.247, 12.758], [10.253, 12.007, 3.545], [11.653, 5.372, 5.481], [5.78, 5.119, 4.773], [12.226, 9.133, 7.978]]}}, "run_times": ["melt and quench on a learned NEP in LAMMPS, and an anneal on PET-MAD-S 1.6, 6 runs (98 to 102 atoms): 824 to 909 s each on 4 vCPUs (Intel Xeon).", "r²SCAN+rVV10 relaxation in VASP, 6 runs (98 to 102 atoms): 722 to 7,312 s each on 16 vCPUs (AMD EPYC).", "r²SCAN response to a field in VASP, 4 runs (98 to 102 atoms): 1,031 to 2,637 s each on 16 vCPUs (AMD EPYC, Intel Xeon).", "r²SCAN+rVV10 force constants in VASP, 4 runs (98 to 102 atoms): 616 to 711 s each on 16 vCPUs (AMD EPYC).", "r²SCAN+rVV10 elastic constants in VASP, 5 runs (98 to 102 atoms): 942 to 2,090 s each on 16 vCPUs (AMD EPYC, Intel Xeon).", "HSE06 levels in VASP, 4 runs (98 to 102 atoms): 188 to 350 s each on 16 vCPUs (AMD EPYC, Intel Xeon).", "r²SCAN optical spectrum in VASP, 4 runs (98 to 102 atoms): 654 to 894 s each on 16 vCPUs (AMD EPYC).", "r²SCAN+rVV10 elastic constants in VASP, with no result: 1,696 s on 16 vCPUs (AMD EPYC)."]}